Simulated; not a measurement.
{"formula": "PbC12N4H10Br2", "space_group": "P-1", "property": "point defect", "of": {"defect": "Br vacancy"}, "method": {"name": "r²SCAN+rVV10 supercell at one k-point, searched from several starting structures in PBEsol, corrected for its size, and set against HSE06's band edges", "program": "VASP 6.6.1, with our DFT code for the band edges and the permittivity, and pydefect 0.10.1 for the correction", "known_error": "Seven anion vacancies' levels were 0.6 eV from measured ones on average; formation energies were 0.5 eV off for Schottky and Frenkel pairs, nearly all in halides, and a like calculation of neutral oxygen vacancies was 0.8 eV off."}, "notes": ["Charges from +3 to −1 were calculated, in a supercell of 87 atoms whose images lie 10.3 Å apart. There, at one mean-value k-point, away from Γ, VASP relaxed 13 defect structures with PBEsol, and then, with r²SCAN+rVV10, the best at each charge that the defect held. A relaxation stops, often at its first step in the second functional, once it is predicted to gain under 4 meV more in the first or 8 meV in the second, and that gain is counted. One that runs out of steps may have up to 50 meV left. The size correction (after Kumagai and Oba) uses a static permittivity of 4.2 to 9.0 by axis.", "In such a compound of Pb, HSE06's gap may be too wide as well as too narrow, and the levels' depths err with it. The edges' error also passes into the formation energies of charged states, and of those with a shallow or localised carrier."], "caution": "Some of these results are doubtful; see the notes after them.", "values": {"host_band_gap_eV": 2.5, "stable_charges": [1, 0], "further_charges_may_be_stable": true, "transition_levels": [{"charges": "+1/0", "above_valence_band_eV": null, "below_conduction_band_eV": null}], "formation_energy_with_fermi_level_at_valence_band_top_eV": {"+1": -1.29, "0": null}, "formation_energy_with_fermi_level_in_mid_gap_eV": -0.04, "growth_for_these_energies": {"chemical_potentials_from_elements_at_0_K_eV": {"Br": -1.7}, "in_equilibrium_with": ["the phases into which the crystal would decompose, in its place", "elemental C", "elemental Pb", "solid NH₃ from the Materials Project", "solid C₃H₆N₆", "solid Pb(NH₃)₂Br₂ (structure by analogy)"]}, "opposite_growth": {"chemical_potentials_from_elements_at_0_K_eV": {"Br": -1.69}, "in_equilibrium_with": ["the phases into which the crystal would decompose, in its place", "elemental C", "elemental Pb", "solid C₃H₆N₆", "solid Pb(NH₃)₂Br₂ (structure by analogy)", "solid NH₄Br from the Materials Project"], "adds_to_formation_energy_eV": 0.01}}, "structure": {"cell": {"a": 4.106, "b": 9.303, "c": 10.614, "alpha": 108.6, "beta": 94.8, "gamma": 91.84}, "sites": [["Pb", "1a", 0, 0, 0], ["C", "2i", 0.0389, 0.4074, 0.8062], ["C", "2i", 0.0929, 0.3061, 0.876], ["C", "2i", 0.1729, 0.6383, 0.3114], ["C", "2i", 0.2418, 0.5304, 0.3823], ["C", "2i", 0.2452, 0.8805, 0.2795], ["C", "2i", 0.3155, 0.7867, 0.3551], ["N", "2i", 0.0463, 0.8351, 0.1653], ["N", "2i", 0.4851, 0.5581, 0.4728], ["H", "2i", 0.088, 0.425, 0.3542], ["H", "2i", 0.1579, 0.5209, 0.8421], ["H", "2i", 0.2541, 0.3376, 0.9684], ["H", "2i", 0.3534, 0.9959, 0.3086], ["H", "2i", 0.4804, 0.8258, 0.446], ["Br", "2i", 0.4489, 0.7902, 0.8299]], "relaxed_in": "r²SCAN+rVV10", "starting_structure": "a measured one from the Crystallography Open Database"}, "ground_state": {"method": "r²SCAN+rVV10", "program": "our DFT code", "energy_above_hull_meV_per_atom": 253, "magnetic_order": "none"}, "notes_on_the_results": {"notes": ["Aligned by the mean electrostatic potential, HSE06's valence-band top lies 0.35 eV below r²SCAN+rVV10's, and its conduction-band bottom 0.39 eV above r²SCAN+rVV10's, whose gap is 1.76 eV with the supercell's settings. These values leave out spin–orbit coupling, which narrows the ground state's gap by 0.03 eV. Unless it is said below, a deep level stays put while those edges move, so its depth changes by that edge's shift.", "The level (+1/0) isn't settled: at a charge of 0, the search for a trapped electron found only one that is spread over many atoms, whose depth this method can't give. It isn't known whether the defect can turn negative.", "At a charge of +1, its 5 nearest H (at first 2.79 to 3.13 Å away) move by under 0.05 Å on average, and its 2 nearest Pb (at first 3.00 Å away) move about 0.15 Å inwards.", "By these energies the crystal can't form from Br₂, H₂ and N₂ at 1000 K and 1 bar (−1.08 eV for Br, −0.71 eV for H and −1.03 eV for N), so, of the growths that its competing phases allow, the one that needs the least of those gases is taken, whether or not it is the best. These energies put the crystal 253 meV per atom above its competing phases of other formulas, so it is taken as level with them, which narrows the chemical potentials' range or fixes them.", "These numbers aren't settled, and are only for information. With the Fermi level at the valence-band top, the formation energy came out at 0.96 eV or less at a charge of 0. A bound isn't a run's energy, but that of the next charge with a weakly bound carrier added.", "With the Fermi level less than 1.29 eV above the valence-band top its energy is below zero, so it would form until it had pushed the Fermi level back. No growth is in equilibrium with so unstable a crystal. Its own atoms' chemical potentials are on average 0.25 eV higher than those that are used, and one element's may be many times that, which would shift the formation energies, but not the levels.", "The remaining notes are on the crystal's structure and ground state.", "Spin–orbit coupling narrows the gap in r²SCAN+rVV10 little, if at all. In our tests on such compounds of Pb, Bi or Po, that gap was typically 20 to 30% narrower than HSE06's, which may itself be too wide."]}, "run_times": {"this_property": ["Our DFT code, r²SCAN single point, 2 runs (29 atoms): 8 s (30 k-points) and 11 s (120 k-points) on 16 vCPUs (AMD EPYC).", "Our DFT code, r²SCAN single point with band energies, 3 runs (29 atoms, 30 k-points): from 6 s (bands at 23 k-points) to 15 s (bands at 15 k-points) on 16 vCPUs, summing to 33 s.", "Our DFT code, HSE06 single point with band energies (29 atoms, 30 k-points, bands at 3 k-points): 6.4 min on 16 vCPUs (Intel Xeon).", "Our DFT code, r²SCAN single point with band energies (29 atoms, 63 k-points, bands at 4 k-points): 8 s on 16 vCPUs (AMD EPYC).", "Our DFT code, r²SCAN DFPT Γ-point phonons, permittivity and Born charges with their ground state (29 atoms, 48 k-points, further k-points of its own for the field's response): 1.9 min on 16 vCPUs (Intel Xeon).", "pydefect, finite-size charge corrections, 12 runs: 2 to 3 s each on 4 vCPUs (AMD EPYC), summing to 32 s.", "Its runs, timed or not, include those on the perfect crystal, and any on an element, but not those behind its hull of competing phases."]}}